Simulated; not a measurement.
{"what": "Modifying a surface, as before an etch: added F, on bare VN(100)", "coverage": "8 F atoms in the cell, which is 11.9 per nm², or 1 for each (1×1) cell of the unreconstructed face", "series": "The coverage changes, through 1, 2, 4, 6, 8, 12 and 16 in the cell.", "method": "Plane-wave PAW DFT in our DFT code, with a smooth cutoff centred on 570 eV, a shifted 4×4 mesh, a dipole correction, and Gaussian smearing of 0.2 eV, extrapolated to zero. Slabs and gases were relaxed in r²SCAN+rVV10. RPBE and rev-vdW-DF2 are single points on the r²SCAN+rVV10 structures and lattice, and of those only rev-vdW-DF2 has dispersion. The cell keeps the untreated lattice, so a modified layer can be strained. Energies have no zero-point, thermal or spin–orbit terms, and none is a barrier. Each slab's energy had a search for lower electronic states, spin-polarised ones included. Each gas is the lowest of a few shapes, in each functional's own lowest spin, which needn't be the measured ground state.", "starting_surface": "V₃₂N₃₂, over 67.0 Å². The slab was cut from the bulk crystal, with 4 atomic layers. The lowest 2 are held at the bulk's places.", "search": "Basin hopping with short anneals, on the learned potentials PET-MAD-XS and PET-MAD-S (1.6), which have no spin, tried 14,721 structures, with the added atoms on the surface, in its bonds and beneath it. From the lowest, 200 more were tried on another learned potential. The lowest structures on like materials, at a lower coverage (repeated at other sites) and with other added elements were also tried here, first on a learned potential. The surface's own atoms could move, but none was added or lost. A structure didn't count if a molecule had come off, if two like added atoms had bonded, if one lay among the held atoms, or if it stood over 6 Å above the starting top. DFT calculated 20 of them and relaxed 6, with PET-MAD-S choosing the optimiser's steps. 1 other went uncalculated, for want of time. The lowest in this cell needn't be the real surface's form, nor one that it can reach.", "known_errors": "This surface's values haven't been checked against measurements. On elemental metals, r²SCAN+rVV10 overbound 14 measured adatoms by a mean 12% of their bonds (0.41 eV), and RPBE erred by 5%. Against nine measured enthalpies of reactions among main-group gases, the bare electronic energies were off by a mean 2% (0.16 eV) in r²SCAN+rVV10, 8% in RPBE, 5% in rev-vdW-DF2 and 2% in HSE06. Against four of tungsten's fluorides, which also lack spin–orbit coupling, r²SCAN+rVV10 overbound by a mean 7% (0.9 eV). Removal energies haven't been checked against measurements, and aren't etch rates. They can jump by several eV between coverages, with how well the hole heals. Of about 1,600 whose remaining atoms another calculation also reached, a fifth were over 10% lower with the rest in its lowest known form. RPBE's removal energies can be far below the others'. In one test each on Si, TiN and HfO₂, relaxing the slabs in RPBE at its own volume raised them by 1, 5 and 19% (up to 0.65 eV), which closed under a fifth of that difference. A second search, twice as hard and from another seed, ended over 0.05 eV a cell above or below the first in 3 of 78 plain overlayers, and in 33 of 76 rebuilt layers. Those 33 differed by a median 3% of the mean reaction energy (0.04 eV), and four by over 10%. On the same structures and one k-point, VASP differed from our DFT code by a mean 0.7% in both 173 reaction energies (0.01 eV) and 100 removal energies (0.03 eV). Lower structures can still have been missed. A rebuilt layer's shift of levels depends on the structure that its search ended in, which all the methods share. In 76 such layers a second search moved it by a mean 22% (0.24 eV) in r²SCAN+rVV10, and by up to 2 eV, with a change of sign. It moved 78 plain overlayers' shifts by a mean 4%, and seven of those by 0.05 to 0.5 eV. ", "doubts": ["Some of these results are doubtful; see the notes after them."], "lowest_structure_in_r²SCAN+rVV10": "Back bonds broken in the cell: 8. Added atoms that lie beneath a neighbour: 0. Atoms other than H, N, O, S and halogens that lie over 1.2 Å from the starting places that they best match: 2 V (up to 5.1 Å; 1 lifted by over 1.5 Å, and at most 2.2). New bonds among the surface's own atoms: 1 V–N.", "reaction_energies_eV (negative is downhill)": [{"reaction": "1/2 F₂(g) → F(surface)", "mean_from_the_starting_surface": {"r²SCAN+rVV10": -3.8, "RPBE": -3.21, "rev-vdW-DF2": -3.43}, "methods_on_its_sign": "they agree", "mean_from_6_to_8_in_the_cell": {"r²SCAN+rVV10": -3.47, "RPBE": -2.98, "rev-vdW-DF2": -3.23}}, {"reaction": "F(g) → F(surface)", "mean_from_the_starting_surface": {"r²SCAN+rVV10": -4.66, "RPBE": -4.19, "rev-vdW-DF2": -4.61}, "methods_on_its_sign": "they agree"}, {"reaction": "HF(g) → F(surface) + 1/2 H₂(g)", "mean_from_the_starting_surface": {"r²SCAN+rVV10": -0.99, "RPBE": -0.51, "rev-vdW-DF2": -0.72}, "methods_on_its_sign": "they agree"}], "taking_off_an_atom": {"about": "The energy to take one atom of the surface into the gas, alone or with ligands from within 5 Å. PET-MAD-S ranked up to 12 unlike atoms that have enough within that reach, mostly with only their own and the nearest others, and DFT relaxed what the easiest of those left behind. That had no further search, so each value is an upper bound on its reaction's energy in this cell. A lone atom was taken from a modified site. Bonds and moves are net changes, since a like atom can drop into the hole. Only these products were tried.", "from_this_surface": [{"leaves_as": "VF₂(g)", "its_unpaired_electrons_in_r²SCAN+rVV10": 3, "energy_eV": {"r²SCAN+rVV10": 4.58, "RPBE": 3.18, "rev-vdW-DF2": 4.51}, "methods_on_the_sign": "they agree", "bonds_cut": {"V–N": 2}, "its_ligands": "It had 2 of its 2 ligands already.", "atoms_tried": 8, "largest_move_of_the_rest_Å": 0.24, "doubts": ["Some of these results are doubtful; see the notes after them."], "notes_on_the_results": {"doubts": ["It's magnetic in r²SCAN+rVV10 (33.7 μB over all atoms) but hardly or not at all in rev-vdW-DF2, so that may be r²SCAN's known excess of magnetism.", "In r²SCAN+rVV10 the program warned of: unconfirmed state.", "In RPBE the program warned of: unconfirmed state.", "In rev-vdW-DF2 the program warned of: unconfirmed state."]}}, {"leaves_as": "VF₅(g)", "its_unpaired_electrons_in_r²SCAN+rVV10": 0, "energy_eV": {"r²SCAN+rVV10": 4.52, "RPBE": 1.71, "rev-vdW-DF2": 3.15}, "methods_on_the_sign": "they agree", "bonds_cut": {"V–F": 5, "V–N": 1}, "net_bonds_gained_by_the_rest": {"V–N": 2}, "its_ligands": "It had 5 of its 5 ligands, but by the net change it left 1 of those behind, and took 1 from other atoms.", "atoms_tried": 8, "largest_move_of_the_rest_Å": 1.64, "doubts": ["Some of these results are doubtful; see the notes after them."], "notes_on_the_results": {"doubts": ["It's magnetic in r²SCAN+rVV10 (33.1 μB over all atoms) but hardly or not at all in rev-vdW-DF2, so that may be r²SCAN's known excess of magnetism.", "In r²SCAN+rVV10 the program warned of: unconfirmed state.", "In RPBE the program warned of: unconfirmed state.", "In rev-vdW-DF2 the program warned of: unconfirmed state."]}}, {"leaves_as": "NF₃(g)", "its_unpaired_electrons_in_r²SCAN+rVV10": 0, "energy_eV": {"r²SCAN+rVV10": 10.78, "RPBE": 8.68, "rev-vdW-DF2": 9.74}, "methods_on_the_sign": "they agree", "bonds_cut": {"V–N": 4, "V–F": 3}, "net_bonds_gained_by_the_rest": {"V–N": 3}, "its_ligands": "It had none of its 3 ligands, and took 3 from other atoms.", "atoms_tried": 8, "largest_move_of_the_rest_Å": 1.92, "doubts": ["Some of these results are doubtful; see the notes after them."], "notes_on_the_results": {"doubts": ["It's magnetic in r²SCAN+rVV10 (36.4 μB over all atoms) but hardly or not at all in rev-vdW-DF2, so that may be r²SCAN's known excess of magnetism.", "In r²SCAN+rVV10 the program warned of: unconfirmed state.", "In RPBE the program warned of: unconfirmed state.", "In rev-vdW-DF2 the program warned of: unconfirmed state."]}}], "from_the_starting_surface": [{"leaves_as": "V(g)", "its_unpaired_electrons_in_r²SCAN+rVV10": 5, "energy_eV": {"r²SCAN+rVV10": 7.63, "RPBE": 6.79, "rev-vdW-DF2": 8.02}, "methods_on_the_sign": "they agree", "bonds_cut": {"V–N": 5}, "atoms_tried": 1, "largest_move_of_the_rest_Å": 0.19, "doubts": ["Some of these results are doubtful; see the notes after them."], "with_the_rest_in_its_lowest_known_form": {"about": "Another calculation reached a lower structure of the remaining atoms, by taking VBr₄ off the surface with added Br (4 in the cell). Getting there from this one may take several hops, which weren't calculated, or only another order of the spins.", "energy_eV": {"r²SCAN+rVV10": 7.47, "RPBE": 6.84, "rev-vdW-DF2": 8.05}, "doubts": ["Some of these results are doubtful; see the notes after them."], "notes_on_the_results": {"doubts": ["It's magnetic in r²SCAN+rVV10 (34.9 μB over all atoms) but hardly or not at all in rev-vdW-DF2, so that may be r²SCAN's known excess of magnetism.", "In r²SCAN+rVV10 the program warned of: unconfirmed state.", "In RPBE the program warned of: unconfirmed state.", "In rev-vdW-DF2 the program warned of: unconfirmed state."]}}, "notes_on_the_results": {"doubts": ["It's magnetic in r²SCAN+rVV10 (34.2 μB over all atoms) but hardly or not at all in rev-vdW-DF2, so that may be r²SCAN's known excess of magnetism.", "In r²SCAN+rVV10 the program warned of: unconfirmed state.", "In RPBE the program warned of: unconfirmed state.", "In rev-vdW-DF2 the program warned of: unconfirmed state."]}}]}, "the_modified_layer": {"about": "All in r²SCAN+rVV10, as means over each group. For the surface's own atoms, two numbers are the values before and after the modification. Bonds are judged by distance. A back bond joins two of the starting surface's atoms, other than H and terminal groups, and counts as broken once it's 25% longer or another atom has gone into it. ICOHP (more negative for a stronger covalent bond, and not a bond energy) and the bond order ICOBI come from our DFT code's own, still provisional projection, and compare only between bonds of the same elements. Bader's charges are left out where their basins are in doubt. Löwdin's depend on the projection, and show only trends.", "added_atoms": [{"atoms": "4 F, bonded to 1 V", "height_over_those_Å": 1.38, "Bader_charge_e": -0.56, "Löwdin_charge_e": -0.36, "F–V": {"length_Å": 1.724, "ICOHP_eV": -6.12, "ICOBI": 0.89}}, {"atoms": "4 F, bonded to 2 V", "height_over_those_Å": 0.9, "Bader_charge_e": -0.69, "Löwdin_charge_e": -0.47, "F–V": {"length_Å": 1.951, "ICOHP_eV": -3.14, "ICOBI": 0.38}}], "lowest_and_highest_added_atom_over_the_starting_top_Å": [1.77, 3.67], "mean_distance_to_the_nearest_like_added_atom_Å": {"F": 2.73}, "the_surface's_atoms": [{"atoms": "5 V, bonded to 1 F of the added atoms", "rise_Å": 0.13, "Bader_charge_e": [1.71, 1.87], "change_of_Löwdin_charge_e": 0.12, "size_of_the_Hirshfeld_moment_μB": [0.95, 0.93], "back_bonds_an_atom": {"before": 5.0, "kept": 5.0}, "kept_back_bonds": {"to": "N", "length_Å": [2.032, 2.053], "ICOHP_eV": [-3.54, -3.45], "ICOBI": [0.573, 0.536]}}, {"atoms": "1 V, bonded to 2 F of the added atoms", "rise_Å": 1.12, "Bader_charge_e": [1.68, 2.2], "change_of_Löwdin_charge_e": 0.47, "size_of_the_Hirshfeld_moment_μB": [1.23, 0.1], "back_bonds_an_atom": {"before": 5.0, "kept": 2.0, "broken": 3.0}, "kept_back_bonds": {"to": "N", "length_Å": [2.055, 1.778], "ICOHP_eV": [-3.39, -6.45], "ICOBI": [0.525, 1.18]}}, {"atoms": "1 lifted V, bonded to 5 F of the added atoms", "rise_Å": 2.16, "Bader_charge_e": [1.71, 2.22], "change_of_Löwdin_charge_e": 0.57, "size_of_the_Hirshfeld_moment_μB": [0.84, 1.29], "back_bonds_an_atom": {"before": 5.0, "kept": 0.0, "broken": 5.0, "new": {"N": 1.0}}}], "broken_back_bonds_in_the_cell": 8, "the_cell's_net_and_summed_absolute_moments_μB": {"before": [5.45, 36.8], "after": [-3.23, 35.8], "note": "18.9 of that last sum lies on the held atoms at the slab's back, and not in the modified layer."}}, "levels_eV": {"work_function_before_and_after": {"r²SCAN+rVV10": [3.64, 6.78], "RPBE": [3.5, 6.33], "rev-vdW-DF2": [4.04, 6.68]}, "its_change": {"r²SCAN+rVV10": 3.13, "RPBE": 2.83, "rev-vdW-DF2": 2.64}}, "other_structures": {"others_that_r²SCAN+rVV10_relaxed_to_within_0.01_to_0.2_eV_a_cell": 0, "some_with_other_sites_or_bonds (which needn't be the next lowest)": [{"r²SCAN+rVV10_energy_above_this_one_eV_a_cell": 0.24, "added_atoms": "6 F bonded to 2 V; 2 F bonded to 1 V. Broken bonds of the surface's own: 8."}, {"r²SCAN+rVV10_energy_above_this_one_eV_a_cell": 1.08, "added_atoms": "8 F bonded to 2 V, with at least one of those over 0.6 Å above it. Broken bonds of the surface's own: 16."}]}, "structure": {"about": "Relaxed in r²SCAN+rVV10, in Cartesian Å, and without its 32 deepest atoms.", "cell": [[8.183, 0.0, 0.0], [0.0, 8.183, 0.0], [0.0, 0.0, 26.0]], "added": ["F 4.11 2.03 12.02", "F 6.18 6.18 10.32", "F 8.10 8.16 10.32", "F 2.15 2.03 10.17", "F 6.03 2.05 10.16", "F 4.09 3.97 10.15", "F 4.09 0.10 10.15", "F 1.98 6.14 10.12"], "others": ["V 4.09 2.03 10.30", "V 7.13 7.18 9.29", "V 2.00 6.12 8.38", "N 8.17 2.09 8.29", "N 4.09 2.03 8.29", "N 4.07 6.13 8.27", "N 6.12 0.01 8.26", "N 8.16 6.13 8.26", "N 2.02 4.08 8.26", "V 1.83 2.03 8.24", "V 4.04 4.29 8.24", "V 4.07 7.94 8.21", "V 6.36 2.07 8.21", "N 2.09 8.16 8.18", "N 6.16 4.01 8.18", "V 0.02 4.14 8.12", "V 4.08 2.02 6.39", "V 2.00 0.02 6.36", "V 6.11 4.14 6.34", "V 8.11 6.20 6.25", "V 6.17 8.15 6.24", "N 2.03 6.16 6.22", "V 2.06 4.12 6.21", "V 0.01 1.98 6.21", "V 4.14 6.12 6.20", "N 6.13 2.06 6.19", "N 4.08 8.18 6.18", "N 4.11 4.07 6.18", "N 2.05 2.03 6.18", "N 8.16 4.10 6.17", "N 6.14 6.15 6.12", "N 8.18 8.18 6.11"]}, "notes_on_the_results": {"doubts": ["It's magnetic in r²SCAN+rVV10 (35.8 μB over all atoms) but hardly or not at all in rev-vdW-DF2, so that may be r²SCAN's known excess of magnetism.", "In r²SCAN+rVV10 the program warned of: unconfirmed state.", "In RPBE the program warned of: unconfirmed state.", "In rev-vdW-DF2 the program warned of: unconfirmed state.", "Of the starting surface: It's magnetic in r²SCAN+rVV10 (36.8 μB over all atoms) but hardly or not at all in rev-vdW-DF2, so that may be r²SCAN's known excess of magnetism.", "Of the starting surface: In r²SCAN+rVV10 the program warned of: unconfirmed state.", "Of the starting surface: In RPBE the program warned of: unconfirmed state.", "Of the starting surface: In rev-vdW-DF2 the program warned of: unconfirmed state."]}, "run_times": ["r²SCAN+rVV10 relaxation of the starting surface in our DFT code, with other functionals' single points (64 atoms): 5,488 s on 16 vCPUs (AMD EPYC).", "r²SCAN+rVV10 relaxations of a gas in our DFT code, with other functionals' single points, 8 runs (1 to 6 atoms): 29 to 2,470 s each on 8 vCPUs (AMD EPYC, AMD EPYC 9755).", "relaxations with the treatment undone, on the learned potential PET-MAD-S (1.6): 33 s on 32 vCPUs (Intel Xeon 6975P-C).", "r²SCAN+rVV10 relaxations of the surfaces that products leave behind, in our DFT code, with other functionals' single points, 3 runs (63 to 69 atoms): 2,286 to 13,621 s each on 32 vCPUs (AMD EPYC, AMD EPYC 9755, Intel Xeon 6975P-C).", "basin hopping on the learned potentials PET-MAD-XS and PET-MAD-S (1.6), 2 runs (72 atoms): 936 to 1,310 s each on 16 vCPUs (AMD EPYC, Intel Xeon).", "random changes to structures, with no calculation: 9 s on 4 vCPUs (AMD EPYC).", "relaxations with a learned potential, and not DFT, 3 runs (72 atoms): 2 to 19 s each on one shared H100.", "r²SCAN+rVV10 relaxations of a coverage's candidates in our DFT code, with other functionals' single points, 2 runs (72 atoms): 3,665 to 18,688 s each on 32 vCPUs (AMD EPYC 9755, Intel Xeon)."]}